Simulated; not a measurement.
{"formula": "YMgCuIn", "space_group": "F-43m", "property": "optical response and colour of a metal", "method": {"name": "r²SCAN", "program": "dft", "known_error": "In our tests on 21 metals, its reflectance near 633 nm missed the measured one by 4 percentage points in the median, but by 19 to 28 in copper, TiN and AuAl₂, and in an earlier test by 38 in VN."}, "notes": ["The spectrum is that of independent particles, without local fields or spin–orbit coupling. The free electrons' damping isn't calculated, but taken as 0.1 eV. The transitions between bands are smeared by 0.1 eV, and their lifetimes, which would smooth peaks and dips, are left out.", "A reflectance is a flat surface's at normal incidence, and the colour is that of its mirror reflection in daylight. They and ε are means over polarisations. The film is free-standing and has that mean ε, and the sunlight is AM1.5G. The sphere is far smaller than the wavelength, and a value for a range is a mean over photon energy. The dip is the lowest clear local minimum from 390 to 750 nm, and its place is only rough.", "r²SCAN puts the filled d bands of Cu too high, so any transitions from them begin too low, in a true metal by some tenths of an eV.", "The lowest plasmon is taken as the first energy at which ε₁ rises through zero with an ε₂ under 2, or under 5 if that zero is sharp. The strongest peak of energy loss can lie far higher. Over 8 eV ε₁ often grazes zero, so the plasmon can be many eV wide, and another zero could have counted. Its energy hasn't been tested against measurement."], "structure": {"cell": {"a": 6.959}, "sites": [["Y", "4a", 0, 0, 0], ["Mg", "4b", 0.5, 0.5, 0.5], ["Cu", "4c", 0.25, 0.25, 0.25], ["In", "4d", 0.75, 0.75, 0.75]], "relaxed_in": "r²SCAN", "starting_structure": "a calculated one from the Alexandria database"}, "values": {"unscreened_plasma_energy_of_free_electrons_eV": 5.27, "lowest_plasmon_eV": 12.16, "interband_onset_eV": null, "reflectance_percent": {"450 nm": 54, "550 nm": 45, "633 nm": 42, "650 nm": 42}, "permittivity_at_633_nm": {"ε1": 2.8, "ε2": 13}, "dip_in_reflectance": {"wavelength_nm": 580, "reflectance_percent": 42}, "interband_ε2": {"0.5 eV": 13, "0.75 eV": 15, "1 eV": 24, "1.25 eV": 28, "1.5 eV": 19, "2 eV": 12, "3 eV": 19, "5 eV": 7.5}, "colour_CIELAB": {"L*": 73, "a*": 0, "b*": -9, "C*": 9}, "sunlight_absorbed_by_an_opaque_piece_percent": 43, "daylight_through_a_10_nm_film_percent": 29, "absorption_of_a_small_sphere_in_water_um2_per_um3": {"400 to 700 nm": 14, "700 to 1350 nm": 7.1}, "mean_interband_ε2_from_800_to_2500_nm": 21}, "ground_state": {"method": "r²SCAN", "program": "dft", "energy_above_hull_meV_per_atom": 113, "magnetic_order": "none"}, "notes_on_the_results": {"notes": ["The mean ε₁ first rises through zero at 1.83 eV, but with an ε₂ of 12 that is too damped to count as a plasmon. The lowest zero that is sharp, or has little loss, is the plasmon at 12.16 eV.", "Up to 8 eV, the mean ε₂ of the transitions between bands has local peaks of 28 at 1.2 eV and 20 at 2.7 eV. It is already over 1 at 0.3 eV, the lowest energy that is looked at, so no onset is given. A clear window, in which it stays under 1 just above the plasmon, is looked for only where the plasmon lies under 5 eV.", "Between 0.5 and 5 eV, a small sphere of it in water absorbs with its most prominent peak at 1.80 eV, where its cross-section for each volume is 16 μm² per μm³ and ε is −1.0 + 12i. By 5 eV that cross-section has risen further, to 71. The sphere's plasmon needs ε₁ near −3.5 and a small ε₂."]}, "run_times": {"this_property": ["r²SCAN single point with independent-particle optics (4 atoms, 9×9×9 k-mesh, 57 bands, k·p interpolation between the k-points): 20 s on 4 vCPUs (AMD EPYC)."]}}